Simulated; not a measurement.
{"subject": "Diffusion of one Bi adatom at an A step (with a square microfacet) of Pd(111)", "series": ["Adatoms at an A step (with a square microfacet) of Pd(111), in which the adatom changes", "Bi adatoms at an A step (with a square microfacet) of metals' close-packed faces, in which the substrate's metal changes"], "substrate": "The cell has Pd₈₀ and one adatom, in 10.96 × 11.30 Å at 90°, and is 24.4 Å high. It was cut from the fcc crystal (a = 3.875 Å in PBEsol), with close-packed rows along x, and its lowest 40 atoms are held. The slab is the vicinal (3 2 2) face, whose straight steps have no kinks and lie only four or five rows apart. The clean slab was relaxed in each semilocal method, also from one random shake, which found nothing lower by over 0.02 eV. No other reconstruction was tried, whatever the real face does.", "method": {"PBEsol": "Plane-wave PAW in the DFT code, with a cutoff of 420 eV (the middle of a smooth one), 3 × 3 k-points centred on Γ, Gaussian smearing of 0.15 eV extrapolated to zero, and a dipole correction. Sites and saddles were run without spin, unless a test of each found a lower magnetic state. Each site and saddle is converged to 0.03 eV/Å on DFT's own forces, and each saddle's DFT curvature along its path is negative or nearly zero, unless a doubt says otherwise. Forces had an SCF tolerance of 1e-6 eV an atom, which is looser than the default. Each energy had the default, and the program's search for lower electronic states. In a magnetic slab that search keeps the order of the slab's moments.", "r²SCAN+rVV10": "Converged in the same way at its own lattice constant (+0.4%), with a cutoff of 450 eV. Its points began at PBEsol's, and it had no search of its own for other sites or paths.", "RPBE": "Converged in the same way at its own lattice constant (+2.7%), with a cutoff of 420 eV. Its points began at PBEsol's, and it had no search of its own for other sites or paths.", "search": "The learned potential PET-MAD-S v1.6.0 and then PET-OMAD-S v1.0.0, corrected to this case's 35 PBEsol points, proposed the structures. From 19 unlike places it found 8 sites and traced 5 paths between sites, and 5 exchanges with one surface atom, of which DFT followed the lowest if it came within about 0.6 eV of the hops. Every energy here is DFT's, but which sites a saddle joins, and the stability of each point in other directions, rest on that corrected potential.", "left_out": "The energies have no zero-point or thermal part, and no spin–orbit coupling. The cell is neutral, and the surface has no defects but those named."}, "known_errors": ["Against 5 measured barriers along steps, r²SCAN+rVV10's median error is 35% (0.27 eV), and against 10 measured Ehrlich–Schwoebel barriers it is 0.15 eV (120% of their mean size), with 0.68 eV the worst. PBEsol's are 39% and 136%, and RPBE's 30% and 98%. Always guessing the median measured value would err by 18% and 0.05 eV (44%), so both miss our marks. It was noticed afterwards that one measured descent probably counts from a trap at the step's brink. Counted so, r²SCAN+rVV10's median error falls to 0.10 eV (85%), which still misses. Real steps have kinks, at which descent can be easier. On flat faces, mostly of metals, r²SCAN+rVV10's barriers have a median error of 26% against 87 measurements, which misses our mark of 20%.", "Against 26 measured adsorption energies of metal atoms, nearly all on metals, r²SCAN+rVV10's median error is 26% (0.53 eV; always guessing the measured median gives 15%), and it binds too strongly in 21. That misses our mark of 10%.", "A harder search from other starts, begun on another potential, was made for 7 random cases of this sort (1 slower one had not ended, and may do worse). It changed none of 27 barriers by over 0.03 eV, and 1 more had a value in only one of the searches. Rearranged structures are only met by chance, and it met one over 0.1 eV below the usual search's lowest in none of those cases.", "In 4 random cases at steps, one more layer with a finer k-mesh and more vacuum changed barriers by a mean of 0.02 eV (4% of their mean size) and at most 0.05 eV, and adsorption energies by a mean of 0.01 eV (1% or less of their mean size) and at most 0.01 eV. It changed one case's Ehrlich–Schwoebel barriers by more, from +0.09 to -0.06 eV by a hop, and from -0.07 to -0.16 by exchange. Wider terraces weren't tried. "], "meanings": "An adsorption energy is from the clean slab and the free atom, and is negative where the atom binds. The terrace's hop runs along the step, between the first and second rows behind the edge's own. A barrier for descending counts from the lowest site at the brink, or from the terrace's if the brink has none. An Ehrlich–Schwoebel barrier is the descent's saddle less that of the terrace's hop. In an exchange the adatom takes the place of an atom of the edge, and pushes it out to the step's foot. Exchange on the terrace and along the foot isn't covered, though on some (100) faces it is the terrace's easier move.", "doubts": ["Some of these results are doubtful; see the notes after them."], "energies_eV": {"barrier for hopping on the terrace": {"PBEsol": 0.099, "r²SCAN+rVV10": 0.107, "RPBE": 0.087}, "barrier for hopping along the step's foot": {"PBEsol": 0.417, "r²SCAN+rVV10": 0.392, "RPBE": 0.371}, "barrier for descending by a hop": {"PBEsol": 0.793, "r²SCAN+rVV10": 0.819, "RPBE": 0.714}, "Ehrlich–Schwoebel barrier, by a hop": {"PBEsol": 0.807, "r²SCAN+rVV10": 0.869, "RPBE": 0.733}, "barrier for descending by exchange": {"PBEsol": 0.299, "r²SCAN+rVV10": 0.247, "RPBE": 0.216}, "Ehrlich–Schwoebel barrier, by exchange": {"PBEsol": 0.312, "r²SCAN+rVV10": 0.297, "RPBE": 0.236}, "energy at the step's foot, from the terrace": {"PBEsol": -0.902, "r²SCAN+rVV10": -0.889, "RPBE": -0.725}, "adsorption energy at the step's foot": {"PBEsol": -5.479, "r²SCAN+rVV10": -5.046, "RPBE": -4.207}}, "agreement_between_methods": ["The barrier for hopping along the step's foot spans 0.046 eV among these 3 methods, or 12% of their mean size.", "The adsorption energy at the step's foot spans 1.272 eV among these 3 methods, or 26% of their mean size.", "Of descent by a hop and descent by exchange, descent by exchange is lower in PBEsol, r²SCAN+rVV10 and RPBE.", "They agree on the sign of each energy that more than one of them gives."], "rates_per_second": {"about": "At 25, 100, 250 and 400 °C, for crossing one copy of that saddle from the site that its barrier counts from, by transition-state theory with no tunnelling or recrossing. Every method takes PBEsol's prefactors, which treat the adatom alone, on a held slab, as a quantum harmonic oscillator. The prefactors haven't been checked against measurements, and an error of 0.1 eV in a barrier changes a rate 49-fold at 25 °C and 5.6-fold at 400 °C.", "hopping on the terrace": {"prefactor": "2.0e12, 2.0e12, 2.0e12, 2.0e12 (assumed to be that for hopping along the step's foot, so these rates may be tenfold off or more)", "note": "The barrier is under 3 kT from 100 °C in RPBE, and from 250 °C in PBEsol and r²SCAN+rVV10. The motion is then no longer by separate hops, and the rate is only a scale.", "PBEsol": "4.2e10, 9.2e10, 2.2e11, 3.6e11", "r²SCAN+rVV10": "3.1e10, 7.2e10, 1.9e11, 3.2e11", "RPBE": "6.8e10, 1.3e11, 2.9e11, 4.5e11", "fastest_over_slowest": "2.2, 1.9, 1.6, 1.4"}, "hopping along the step's foot": {"prefactor": "2.0e12, 2.0e12, 2.0e12, 2.0e12 (from vibrations of 2.1, 2.6 and 3.3 THz at the site, and 2.4 and 3.7 THz across the saddle)", "PBEsol": "1.8e5, 4.7e6, 1.9e8, 1.5e9", "r²SCAN+rVV10": "4.7e5, 1.0e7, 3.3e8, 2.3e9", "RPBE": "1.1e6, 2.0e7, 5.3e8, 3.3e9", "fastest_over_slowest": "6, 4.2, 2.8, 2.2"}, "descending by a hop": {"prefactor": "1.4e12, 1.4e12, 1.4e12, 1.4e12 (from vibrations of 1.9, 1.9 and 4.0 THz at the site, and 2.6 and 4.0 THz across the saddle)", "PBEsol": "5.6e-2, 2.8e1, 3.2e4, 1.6e6", "r²SCAN+rVV10": "2.0e-2, 1.2e1, 1.8e4, 1.0e6", "RPBE": "1.2e0, 3.2e2, 1.9e5, 6.4e6", "fastest_over_slowest": "60, 26, 10, 6.1"}, "descending by exchange": {"prefactor": "2.0e12, 2.0e12, 2.0e12, 2.0e12 (assumed to be that for hopping along the step's foot, so these rates may be tenfold off or more)", "PBEsol": "1.8e7, 1.8e8, 2.6e9, 1.2e10", "r²SCAN+rVV10": "1.3e8, 9.2e8, 8.3e9, 2.8e10", "RPBE": "4.5e8, 2.4e9, 1.7e10, 4.8e10", "fastest_over_slowest": "25, 13, 6.3, 4.2"}}, "sites_and_saddles_in_PBEsol": {"terrace site": {"nearest_neighbours_A": "1 Pd at 2.59, 2 Pd at 2.60", "distance_beyond_the_edge's_row_A": -3.09, "height_over_the_edge's_row_A": 2.13, "most_displaced_atom_of_the_slab": "Pd, by 0.09 Å", "adatom's_Bader_charge_e": 0.61, "adatom's_Hirshfeld_moment_muB": 0.0, "change_in_the_work_function_eV": -0.46, "atoms_around_the_adatom_A": "Bi 0.00 0.00 0.00; Pd 0.00 1.19 -2.30; Pd -1.42 -1.21 -1.81; Pd 1.42 -1.21 -1.81; Pd -2.75 1.13 -2.27; Pd 2.76 1.13 -2.27; Pd 0.00 -3.50 -1.46"}, "saddle on the terrace": {"energy_over_the_terrace_site_eV": 0.099, "nearest_neighbours_A": "2 Pd at 2.55, 1 Pd at 2.94, 1 Pd at 2.98", "distance_beyond_the_edge's_row_A": -3.47, "height_over_the_edge's_row_A": 2.09, "most_displaced_atom_of_the_slab": "Pd, by 0.18 Å", "adatom's_Bader_charge_e": 0.6, "adatom's_Hirshfeld_moment_muB": 0.0, "change_in_the_work_function_eV": -0.43, "adatom's_rough_share_of_the_motion_along_the_path": 0.95, "atoms_around_the_adatom_A": "Bi 0.00 0.00 0.00; Pd -0.78 0.85 -2.27; Pd 0.73 -1.68 -1.77; Pd 1.98 0.74 -2.04; Pd -2.03 -1.48 -1.60; Pd 0.64 3.09 -2.62; Pd 3.43 -1.56 -1.73; Pd -0.71 -3.88 -1.36; Pd -3.49 0.78 -2.18"}, "site at the brink": {"energy_over_the_terrace_site_eV": 0.113, "nearest_neighbours_A": "2 Pd at 2.60, 1 Pd at 2.61", "distance_beyond_the_edge's_row_A": -1.46, "height_over_the_edge's_row_A": 2.11, "most_displaced_atom_of_the_slab": "Pd, by 0.10 Å", "adatom's_Bader_charge_e": 0.57, "adatom's_Hirshfeld_moment_muB": 0.0, "change_in_the_work_function_eV": -0.42, "atoms_around_the_adatom_A": "Bi 0.00 0.00 0.00; Pd -1.41 0.46 -2.14; Pd 1.42 0.46 -2.14; Pd 0.00 -1.94 -1.75; Pd -2.76 -1.87 -1.74; Pd 2.76 -1.87 -1.74; Pd 0.00 2.75 -2.57"}, "saddle of the descent by a hop": {"energy_over_the_terrace_site_eV": 0.906, "nearest_neighbours_A": "2 Pd at 2.52", "distance_beyond_the_edge's_row_A": 1.03, "height_over_the_edge's_row_A": 1.83, "most_displaced_atom_of_the_slab": "Pd, by 0.09 Å", "adatom's_Bader_charge_e": 0.53, "adatom's_Hirshfeld_moment_muB": 0.0, "change_in_the_work_function_eV": -0.46, "adatom's_rough_share_of_the_motion_along_the_path": 0.96, "atoms_around_the_adatom_A": "Bi 0.00 0.00 0.00; Pd 1.45 0.62 -1.96; Pd -1.45 0.62 -1.96; Pd 0.00 2.93 -2.33; Pd 1.38 -1.49 -3.65; Pd -1.38 -1.49 -3.65"}, "saddle of the descent by exchange": {"energy_over_the_terrace_site_eV": 0.411, "nearest_neighbours_A": "1 Pd at 2.56, 1 Pd at 2.58, 1 Pd at 2.74, 1 Pd at 2.79", "distance_beyond_the_edge's_row_A": -0.65, "height_over_the_edge's_row_A": 1.56, "most_displaced_atom_of_the_slab": "Pd, by 1.28 Å, with its neighbours 1 Pd at 2.49, 1 Bi at 2.56, 1 Pd at 2.56, 1 Pd at 2.79, 1 Pd at 2.94 Å", "adatom's_Bader_charge_e": 0.57, "adatom's_Hirshfeld_moment_muB": 0.0, "change_in_the_work_function_eV": -0.3, "adatom's_rough_share_of_the_motion_along_the_path": 0.3, "atoms_around_the_adatom_A": "Bi 0.00 0.00 0.00; Pd 0.98 -2.03 -1.20; Pd -1.06 1.45 -1.85; Pd 1.71 1.30 -1.71; Pd -2.27 -0.94 -1.32; Pd 3.29 -0.92 -1.32; Pd -0.97 -0.75 -3.60; Pd 1.71 -0.76 -3.58"}, "site at the step's foot": {"energy_over_the_terrace_site_eV": -0.902, "nearest_neighbours_A": "2 Pd at 2.70, 3 Pd at 2.74", "distance_beyond_the_edge's_row_A": 2.4, "height_over_the_edge's_row_A": 0.09, "most_displaced_atom_of_the_slab": "Pd, by 0.08 Å", "adatom's_Bader_charge_e": 0.62, "adatom's_Hirshfeld_moment_muB": 0.0, "change_in_the_work_function_eV": -0.22, "atoms_around_the_adatom_A": "Bi 0.00 0.00 0.00; Pd 1.43 0.21 -2.28; Pd -1.43 0.21 -2.28; Pd 1.39 2.30 -0.50; Pd -1.39 2.30 -0.50; Pd 0.00 -2.11 -1.75; Pd 0.00 2.54 -2.82; Pd 2.76 -2.11 -1.81; Pd -2.76 -2.11 -1.81"}, "saddle along the step's foot": {"energy_over_the_terrace_site_eV": -0.485, "nearest_neighbours_A": "1 Pd at 2.58, 1 Pd at 2.67, 1 Pd at 2.75, 1 Pd at 2.87", "distance_beyond_the_edge's_row_A": 2.88, "height_over_the_edge's_row_A": 0.01, "most_displaced_atom_of_the_slab": "Pd, by 0.21 Å", "adatom's_Bader_charge_e": 0.63, "adatom's_Hirshfeld_moment_muB": 0.0, "change_in_the_work_function_eV": -0.26, "adatom's_rough_share_of_the_motion_along_the_path": 0.93, "atoms_around_the_adatom_A": "Bi 0.00 0.00 0.00; Pd 0.35 0.73 -2.45; Pd -1.09 -1.65 -1.79; Pd 0.33 2.68 -0.53; Pd 1.67 -1.58 -1.71; Pd -2.43 0.67 -2.22; Pd -2.41 2.75 -0.55; Pd 3.09 0.69 -2.24; Pd 3.08 2.77 -0.57; Pd 0.32 -3.94 -1.39"}}, "clean_surface": {"work_function_eV": {"PBEsol": 5.22, "r²SCAN+rVV10": 5.1, "RPBE": 4.89}, "largest_Hirshfeld_moment_of_an_atom_muB": {"PBEsol": 0.0, "r²SCAN+rVV10": 0.48, "RPBE": 0.37}}, "free_atom": {"moment_muB": {"PBEsol": 3.0, "r²SCAN+rVV10": 3.0, "RPBE": 3.0}}, "notes_on_the_results": {"doubts": ["The clean slab is magnetic in r²SCAN+rVV10 (up to 0.48 μB on an atom) and RPBE (up to 0.37 μB on an atom), but not in PBEsol. That magnetism may be an error of the functional, which its values then carry."]}, "run_times": ["r²SCAN+rVV10 relaxation of a bulk metal in the DFT code (1 atoms): 9 s on 8 vCPUs (AMD EPYC).", "r²SCAN+rVV10 relaxation of a clean slab (80 atoms): 2,208 s on 16 vCPUs (AMD EPYC).", "PBEsol relaxation of a bulk metal in the DFT code (1 atoms): 7 s on 8 vCPUs (AMD EPYC).", "PBEsol relaxation of a clean slab, 2 runs (80 atoms): 190 to 697 s each on 16 vCPUs (Intel Xeon).", "search for sites and paths on the learned potential PET-MAD-S v1.6.0 (81 atoms): 286 s on 8 vCPUs (Intel Xeon).", "PBEsol single points that steer the search in the DFT code, 4 runs (81 atoms): 10 to 18 s each on one H100.", "search for sites and paths on the learned potential PET-OMAD-S v1.0.0, corrected to the DFT points so far, 3 runs (81 atoms): 168 to 223 s each on 8 vCPUs (AMD EPYC, Intel Xeon).", "PBEsol points that settle a minimum, and its search for lower states, in the DFT code, 5 runs (81 atoms): 33 to 40 s each on one H100.", "PBEsol points that settle a saddle, and its search for lower states, in the DFT code, 4 runs (81 atoms): 36 to 62 s each on one H100.", "PBEsol single point of a clean slab, with the search for lower states, in the DFT code (80 atoms): 1,566 s on 16 vCPUs (Intel Xeon).", "PBEsol states of a free atom in the DFT code (1 atoms): 13 s on 8 vCPUs (AMD EPYC).", "PBEsol single points for the adatom's vibrations in the DFT code, 6 runs (81 atoms): 20 to 24 s each on one H100.", "r²SCAN+rVV10 single point of a clean slab, with the search for lower states, in the DFT code (80 atoms): 817 s on 16 vCPUs (Intel Xeon 6975P-C).", "r²SCAN+rVV10 states of a free atom in the DFT code (1 atoms): 44 s on 8 vCPUs (AMD EPYC).", "r²SCAN+rVV10 points that settle a minimum, and its search for lower states, in the DFT code, 3 runs (81 atoms): 36 to 47 s each on one H100.", "r²SCAN+rVV10 points that settle a saddle, and its search for lower states, in the DFT code, 4 runs (81 atoms): 40 to 68 s each on one H100.", "RPBE relaxation of a bulk metal in the DFT code (1 atoms): 12 s on 8 vCPUs (AMD EPYC).", "RPBE relaxation of a clean slab, 2 runs (80 atoms): 157 to 721 s each on 16 vCPUs (AMD EPYC 9755).", "RPBE single point of a clean slab, with the search for lower states, in the DFT code (80 atoms): 716 s on 16 vCPUs (AMD EPYC 9755).", "RPBE states of a free atom in the DFT code (1 atoms): 14 s on 8 vCPUs (AMD EPYC).", "RPBE points that settle a minimum, and its search for lower states, in the DFT code, 3 runs (81 atoms): 30 to 34 s each on one H100.", "RPBE points that settle a saddle, and its search for lower states, in the DFT code, 4 runs (81 atoms): 40 to 48 s each on one H100."]}